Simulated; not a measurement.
{"formula": "Ca3Mn2O7", "space_group": "I4/mmm", "property": "phonon spectrum", "method": {"name": "harmonic phonons by finite displacements in r²SCAN+U", "program": "Our DFT code for the forces and phonopy 4.13 for the interpolation, with our own scripts for the force constants and sums", "known_error": "In our tests of r²SCAN, 11 of 136 crystals with a measured structure had an imaginary mode, and in 7 crystals whose lowest mode was at 20i to 73i cm⁻¹, VASP's lay within 9 cm⁻¹ of it."}, "notes": ["The force constants are from frozen waves at 8 distinct wavevectors, on a superlattice that is at least 10 Å across.", "Its magnetic state has less symmetry than its space group, as has any distortion that comes with it, which can split modes, and where it makes two kinds of one named point, the softer is listed.", "The LO–TO splitting is from Born charges and ε∞ found by perturbation theory in our DFT code with PBEsol+U, on the crystal as relaxed in PBEsol+U, with a U of 3.9 eV on Mn, so the longitudinal modes and the highest frequency are less sure than the rest.", "The optical frequencies at Γ are without the shift of the longitudinal modes.", "The zone's boundary is listed only where a wave doubles the cell.", "The dispersion's lines are in the reciprocal axes of the conventional cell, and run from Γ up to the wave that doubles the primitive cell. A point with * is interpolated, which is least sure for the lowest branches, and can make a real mode imaginary. At ζ = 0 the longitudinal modes have their shift for that direction. The moments make some equivalent directions unlike. Each line is only one of those, and its indices don't say which.", "A negative frequency is an imaginary one.", "Wavevectors q are in the reciprocal axes of the conventional cell.", "The remaining notes are on the crystal's structure and ground state.", "A real form can lie above another if it is made at high pressure or temperature. DFT can also misrank two forms, as r²SCAN puts rutile above anatase, and hcp Co above bcc.", "In our tests on oxides, the gap in r²SCAN with a U missed measured ones by 0.5 eV on average, and was about as often too wide as too narrow.", "r²SCAN+U can choose the wrong magnetic order, or give one to a crystal that really has none."], "caution": "Some of these results are doubtful; see the notes after them.", "values": {"has_imaginary_modes": true, "most_imaginary_frequency_cm-1": -163, "most_imaginary_at": "q = (1/2, 1/2, 0)", "highest_frequency_cm-1": 875, "optical_frequencies_at_gamma_cm-1": [112, 112, 124, 124, 164, 164, 182, 182, 203, 231, 257, 257, 265, 265, 273, 274, 281, 281, 286, 291, 327, 327, 333, 333, 370, 458, 534, 599, 599, 607, 608, 655, 727], "highest_longitudinal_frequency_at_gamma_cm-1": 813, "frequencies_at_zone_boundary_cm-1": {"q = (1/2, 1/2, 0)": [-163, -157, -149, -128, 98, 134, 143, 145, 152, 176, 188, 200, 234, 237, 239, 259, 298, 308, 362, 364, 378, 417, 425, 448, 459, 468, 474, 479, 483, 528, 569, 589, 693, 696, 868, 872], "q = (1/2, 0, 1/2)": [-121, 112, 142, 147, 150, 151, 159, 172, 177, 198, 212, 212, 240, 248, 277, 287, 294, 301, 304, 305, 308, 325, 328, 373, 392, 416, 441, 493, 499, 560, 580, 589, 590, 610, 829, 832], "q = (0, 0, 1)": [69, 69, 88, 88, 118, 118, 133, 152, 172, 172, 175, 175, 215, 260, 260, 265, 265, 273, 282, 282, 286, 296, 310, 327, 327, 333, 333, 436, 458, 599, 599, 608, 608, 646, 711, 765]}, "dispersion_cm-1": {"(ζ, 0, 0)": {"ζ = 0": [0, 0, 0, 113, 120, 124, 124, 164, 182, 182, 203, 203, 231, 257, 260, 265, 265, 273, 274, 281, 281, 286, 291, 327, 333, 333, 370, 432, 458, 534, 599, 599, 607, 655, 727, 813], "ζ = 1/2*": [-121, 112, 143, 148, 150, 151, 151, 177, 180, 202, 208, 212, 233, 255, 272, 277, 301, 302, 302, 304, 318, 325, 328, 362, 397, 415, 443, 489, 501, 560, 579, 589, 590, 610, 829, 832], "ζ = 1": [69, 69, 88, 88, 118, 118, 133, 152, 172, 172, 175, 175, 215, 260, 260, 265, 265, 273, 282, 282, 286, 296, 310, 327, 327, 333, 333, 436, 458, 599, 599, 608, 608, 646, 711, 765]}, "(ζ, ζ, 0)": {"ζ = 0": [0, 0, 0, 113, 120, 124, 124, 164, 182, 182, 203, 203, 231, 257, 260, 265, 265, 273, 274, 281, 281, 286, 291, 327, 333, 333, 370, 432, 458, 534, 599, 599, 607, 655, 727, 813], "ζ = 1/4*": [73, 89, 119, 125, 137, 139, 141, 157, 170, 174, 185, 187, 199, 221, 223, 224, 296, 300, 332, 338, 340, 356, 373, 380, 407, 408, 446, 448, 474, 534, 601, 609, 674, 679, 848, 860], "ζ = 1/2": [-163, -157, -149, -128, 98, 134, 143, 145, 152, 176, 188, 200, 234, 237, 239, 259, 298, 308, 362, 364, 378, 417, 425, 448, 459, 468, 474, 479, 483, 528, 569, 589, 693, 696, 868, 872]}, "(0, 0, ζ)": {"ζ = 0": [0, 0, 0, 113, 113, 124, 124, 164, 164, 182, 182, 223, 231, 257, 257, 265, 265, 274, 281, 281, 286, 286, 291, 327, 327, 333, 333, 434, 458, 599, 599, 607, 607, 655, 695, 753], "ζ = 1/2*": [40, 41, 74, 106, 106, 120, 120, 168, 168, 180, 180, 201, 219, 259, 259, 265, 265, 273, 282, 282, 286, 292, 302, 327, 327, 333, 333, 435, 458, 599, 599, 608, 608, 649, 704, 759], "ζ = 1": [69, 69, 88, 88, 118, 118, 133, 152, 172, 172, 175, 175, 215, 260, 260, 265, 265, 273, 282, 282, 286, 296, 310, 327, 327, 333, 333, 436, 458, 599, 599, 608, 608, 646, 711, 765]}}, "density_of_states": {"bin_width_cm-1": 50, "percent_of_modes": [1, 2, 12, 14, 10, 10, 8, 8, 8, 5, 2, 5, 5, 2, 0, 0, 3, 3], "percent_imaginary": 2.9}, "mean_frequency_cm-1": null, "zero_point_energy_meV_per_atom": null, "vibrational_entropy_J_per_K_mol_atoms": null, "isochoric_heat_capacity_J_per_K_mol_atoms": null}, "structure": {"cell": {"a": 3.713, "c": 19.227}, "sites": [["Ca", "2a", 0, 0, 0], ["Ca", "4e", 0, 0, 0.1844], ["Mn", "4e", 0, 0, 0.4007], ["O", "2b", 0, 0, 0.5], ["O", "4e", 0, 0, 0.3028], ["O", "8g", 0, 0.5, 0.098]], "relaxed_in": "r²SCAN+U (U = 1.7 eV on Mn)", "starting_structure": "a calculated one from the Materials Project"}, "ground_state": {"method": "r²SCAN+U", "program": "our DFT code", "energy_above_hull_meV_per_atom": 24, "magnetic_order": "antiferromagnetic"}, "notes_on_the_results": {"notes": ["There are imaginary modes at 3 of the 8 wavevectors that were calculated. The lowest calculated mode is 163i cm⁻¹ at q = (1/2, 1/2, 0). It has 100% of its kinetic energy on O, and moves the atoms mostly perpendicular to c. O moves furthest. So the crystal would distort at 0 K, unless zero-point motion prevents it. Heat can make such a structure stable, which harmonic phonons can't show.", "The sums over the modes don't count as values, since they need every mode to be real. With every imaginary mode, which is 2.9% of all, taken as a real one of the same size, the sums over the zone give a mean frequency of 340 cm⁻¹, a zero-point energy of 63.3 meV per atom, and at 298 K an entropy of 20.3 and a heat capacity of 19.5 J/(K·mol of atoms). The lowest gap in the spectrum runs from 504 to 528 cm⁻¹.", "The forces are those of its calculated antiferromagnetic order at 0 K.", "The remaining notes are on the crystal's structure and ground state.", "Another structure of this formula, a measured one (COD 2012432) in space group Cmc2_1, lies 18 meV per atom below the crystal."]}, "run_times": {"this_property": ["Our DFT code, r²SCAN+U single point, 77 runs (spin-polarised): from 12 s (24 atoms, 96 k-points) to 2.2 min (48 atoms, 48 k-points) on 16 vCPUs, summing to 56 min.", "Our DFT code, PBEsol+U single point (24 atoms, 36 k-points, spin-polarised): 16 s on 4 vCPUs (AMD EPYC).", "Our DFT code, PBEsol+U single point, 2 runs (24 atoms, spin-polarised): 13 s (189 k-points) and 16 s (160 k-points) on 16 vCPUs (AMD EPYC).", "Our DFT code, PBEsol+U relaxation (24 atoms, 72 k-points, spin-polarised, 5 steps): 13 s on 16 vCPUs (AMD EPYC).", "Our DFT code, PBEsol+U single point with band energies, 2 runs (24 atoms, 189 k-points, spin-polarised): 15 s (bands at 8 k-points) and 39 s (bands at 100 k-points) on 16 vCPUs (AMD EPYC).", "Our DFT code, PBEsol+U DFPT permittivity and Born charges with their ground state (24 atoms, 120 k-points, 800-point k-mesh for the field's response in a reduced basis, spin-polarised): 11 min on 32 vCPUs (AMD EPYC).", "phonopy, phonon spectrum and thermal properties from given force constants (12 atoms): 3 s on 4 vCPUs (AMD EPYC).", "phonopy, phonon density of states from given force constants (12 atoms): 2 s on 4 vCPUs (AMD EPYC).", "phonopy, phonon dispersion from given force constants (12 atoms): 1 s on 4 vCPUs (AMD EPYC).", "Together these used 21 vCPU-hours."]}}